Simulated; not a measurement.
{"formula": "Ba2Cu6GaAl", "space_group": "R-3m", "property": "orbital make-up of the electronic states", "method": {"name": "r²SCAN, with Löwdin's projections of the states", "program": "our DFT code", "known_error": "In our tests on 61 crystals, our DFT code and VASP agreed within 0.05 eV on a centre and 1 point on a share nine times in ten, but another choice of orbitals often changes a share by 10 to 60% of itself, and typically moves a centre by 0.1 eV, or by 0.3 for an early metal's d and 0.7 for a metal's p."}, "notes": ["Our DFT code projects the states on free atoms' orbitals, made orthogonal by Löwdin's method, and our own script averages over energy, so counts and shares are approximate.", "A shell's centre is the mean energy of the middle 80% of its filled states, over all its element's atoms, and its marks are the means around their 10% and 90% points. Its count includes its share of the bonds, so a formally empty shell has one too.", "Energies are from the Fermi level, and states are counted down to −12 eV, or −17 for Ba 5p, Ga 4s, Ga 4p and Al 3p. A shell may have gaps between its marks, so its centre is a mean and needn't be a level. Weight in a distant band can pull a mark far out, and the centre too.", "Densities of states are of both spins, and are converged to about 5%, except beside narrow peaks and in dips. Those at the Fermi level are averaged over about 0.1 eV, so beside a steep edge they take in its tail.", "The rest of the states lies in shells that aren't named, such as most elements' outer s, or in no orbital, as between the atoms. Most metals' empty p shells aren't projected on, so their neighbours' counts and shares take in part of that weight.", "The empty d shell of Ba is projected on for the shares, and not for the counts.", "The d shell of Ba is wide enough to take in part of the neighbours' states, so its weight at the Fermi level can be too high.", "These states are calculated without spin–orbit coupling, which would split Ba 5p."], "structure": {"cell": {"a": 6.384, "c": 17.125}, "sites": [["Ba", "6c", 0, 0, 0.2904], ["Cu", "18h", 0.1285, 0.8715, 0.1217], ["Ga", "3a", 0, 0, 0], ["Al", "3b", 0, 0, 0.5]], "relaxed_in": "r²SCAN", "starting_structure": "a calculated one from the Alexandria database"}, "values": {"filled_shells": {"Ba 5p": {"electrons_per_atom": 6.0, "centre_eV": -13.82, "lower_mark_eV": -14.1, "upper_mark_eV": -13.4}, "Cu 3d": {"electrons_per_atom": 9.8, "centre_eV": -3.07, "lower_mark_eV": -4.0, "upper_mark_eV": -2.3}, "Ga 4s": {"electrons_per_atom": 1.5, "centre_eV": -6.48, "lower_mark_eV": -8.0, "upper_mark_eV": -1.7}, "Ga 4p": {"electrons_per_atom": 3.1, "centre_eV": -2.4, "lower_mark_eV": -5.7, "upper_mark_eV": -0.3}, "Al 3p": {"electrons_per_atom": 3.1, "centre_eV": -2.7, "lower_mark_eV": -5.1, "upper_mark_eV": -0.5}}, "states_at_the_fermi_level_per_eV_per_atom": 0.46, "mean_states_per_eV_per_atom_in_ranges_from_the_fermi_level": {"−1.5 to 0 eV": 0.4, "−0.3 to 0 eV": 0.43, "0 to 0.3 eV": 0.47, "0 to 1.5 eV": 0.44}, "shares_at_the_fermi_level_percent": {"Ba 5d": 29, "Ga 4p": 19, "Al 3p": 16, "Cu 3d": 13, "Ga 4s": 1, "the rest": 22}, "states_at_the_fermi_level_per_eV_per_atom_of_its_element": {"Ba 5d": 0.66, "Cu 3d": 0.1, "Ga 4s": 0.046, "Ga 4p": 0.86, "Al 3p": 0.73}}, "ground_state": {"method": "r²SCAN", "program": "our DFT code", "energy_above_hull_meV_per_atom": 88, "magnetic_order": "none"}, "notes_on_the_results": {"notes": ["Within 1.5 eV of the Fermi level the density of states, per eV and atom and averaged over about 0.1 eV, is highest (0.56) at −1.05 eV. It stays above half of that from −1.28 to +1.48 eV. Within 1.5 eV of the Fermi level it is lowest (0.035) at the lower end of that range."]}, "run_times": {"this_property": ["Our DFT code, r²SCAN single point with density of states, 2 runs (10 atoms, 7×7×7 k-mesh, 13×13×13 k-mesh for the density of states): 15 to 24 s each on 16 vCPUs (AMD EPYC).", "Of these, the runs added for the analysis of the shells (methods run: r²SCAN) used 6.4 vCPU-minutes.", "Of these, the runs added for the analysis of the Fermi level (methods run: r²SCAN) used 4.0 vCPU-minutes.", "A calculation may also rest on runs that weren't added for it."]}}